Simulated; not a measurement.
{"series": "on α-cristobalite SiO₂(101) with 4.9 single silanols per nm²: first SiH₃(NiPr₂) binds at O–H and loses NiPr₂ as HNiPr₂; and in this step HY replaces the grafted group's H with Y, releasing H₂", "what_changes": "the molecule HY", "about": "These values are gathered from the members' own records, and the series may have further members that aren't given here. A pair of members is compared in the methods that have both. The methods disagree on it if two put it in opposite orders, each by more than any stated margin, and it's otherwise too close to tell if one is within that margin. Signs are counted likewise. A percentage is null where the mean size is within the margin. Agreement between methods doesn't show that they're right.", "quantities": [{"quantity": "the barrier from the lowest earlier minimum on the surface to the saddle, in eV", "methods_and_checks": ["Plane-wave PAW DFT on slabs in VASP 6.6.1, with no zero-point terms. A learned potential proposed the structures, r²SCAN+rVV10 converged them, and any other method is a single point on those. This sort of step missed our check against measurements. Against 4 measured apparent activation energies, of silanes with silica's OH and of water with Al–CH₃, with zero-point terms added, r²SCAN+rVV10 was off by 0.27 eV on average (31% of their mean size), and too low in 2. On the same structures the error was 0.26 eV (30%) in HSE06-D3(BJ), 0.28 eV (33%) in rev-vdW-DF2, 0.48 eV (56%) in RPBE. Of 5 differences over 0.3 eV between those cases, r²SCAN+rVV10 had the right sign in 3, and was off by 0.45 eV (55%) on average. One reference was measured in supercritical CO₂, and one is our slope through two measured rates. No barrier of a metal precursor, or on a nitride, was checked. As a rough test of energies, one molecule's ligand exchanges in r²SCAN+rVV10 released this share of a whole cycle's measured heat, which includes the film's condensation: 72% for Al₂O₃. These checks, and any counts of repeated searches, are from calculations in our DFT code, another code. On our DFT code's structures for 81 cases, VASP's barriers and energies differed from that code's by a mean 0.016 eV in r²SCAN+rVV10 (1.4% of their mean size), by 0.009 eV or less in HSE06-D3(BJ) and RPBE (under 1%), and by 0.031 eV in rev-vdW-DF2 (3%). In the 38 quickest of 64 cases that were repeated whole, r²SCAN+rVV10's values differed by a median 0.013 eV (1%). But three of those searches ended with another path or site, and had values up to fourfold, or 1.5 eV, apart. RPBE has no dispersion term, so can put a state that dispersion binds, as it does a large adsorbed molecule, far too high. The methods' agreement is therefore also counted without it. A value “on a cluster” is a hybrid's on the slab, corrected to the named method on a cluster that is cut from it, and so isn't independent of that hybrid's."], "members": [{"member": "AcOH", "r²SCAN+rVV10": 1.02, "CCSD(T) on a cluster": 1.36, "HSE06-D3(BJ)": 1.17, "rev-vdW-DF2": 1.06, "RPBE": 1.36, "ωB97M-V on a cluster": 1.29}, {"member": "HCOOH", "r²SCAN+rVV10": 1.17, "CCSD(T) on a cluster": 1.54, "HSE06-D3(BJ)": 1.33, "rev-vdW-DF2": 1.23, "RPBE": 1.46, "ωB97M-V on a cluster": 1.47}, {"member": "H₂Se", "r²SCAN+rVV10": 1.61, "CCSD(T) on a cluster": 1.95, "HSE06-D3(BJ)": 1.66, "rev-vdW-DF2": 1.58, "RPBE": 1.67, "ωB97M-V on a cluster": 1.9}, {"member": "MeNH₂", "note": "Its own record lists a doubt.", "r²SCAN+rVV10": 1.25, "CCSD(T) on a cluster": 1.55, "HSE06-D3(BJ)": 1.3, "rev-vdW-DF2": 1.26, "RPBE": 1.3, "ωB97M-V on a cluster": 1.5}, {"member": "MeOH", "note": "Its own record lists a doubt.", "r²SCAN+rVV10": 1.36, "CCSD(T) on a cluster": 1.69, "HSE06-D3(BJ)": 1.45, "rev-vdW-DF2": 1.38, "RPBE": 1.51, "ωB97M-V on a cluster": 1.62}, {"member": "Me₂NNH₂", "r²SCAN+rVV10": 1.42, "CCSD(T) on a cluster": 1.71, "HSE06-D3(BJ)": 1.49, "rev-vdW-DF2": 1.41, "RPBE": 1.39, "ωB97M-V on a cluster": 1.66}, {"member": "glycol", "note": "Its own record lists a doubt.", "r²SCAN+rVV10": 1.47, "CCSD(T) on a cluster": 1.75, "HSE06-D3(BJ)": 1.51, "rev-vdW-DF2": 1.43, "RPBE": 1.5, "ωB97M-V on a cluster": 1.7}, {"member": "iPrOH", "note": "Its own record lists a doubt.", "r²SCAN+rVV10": 1.31, "CCSD(T) on a cluster": 1.66, "HSE06-D3(BJ)": 1.43, "rev-vdW-DF2": 1.33, "RPBE": 1.68, "ωB97M-V on a cluster": 1.59}, {"member": "tBuOH", "note": "Its own record lists a doubt.", "r²SCAN+rVV10": 1.53, "CCSD(T) on a cluster": 1.87, "HSE06-D3(BJ)": 1.64, "rev-vdW-DF2": 1.53, "RPBE": 1.86, "ωB97M-V on a cluster": 1.79}], "agreement": {"margin": 0.03, "all methods but CCSD(T) on a cluster and RPBE and ωB97M-V on a cluster": {"on_each_member's_sign": {"agree": 9, "disagree": 0}, "on_each_pair's_order": {"agree": 31, "disagree": 0, "too_close_to_tell": 5}}, "all methods": {"on_each_member's_sign": {"agree": 9, "disagree": 0}, "on_each_pair's_order": {"agree": 24, "disagree": 8, "too_close_to_tell": 4}}, "HSE06-D3(BJ) against r²SCAN+rVV10": {"on_each_member's_sign": {"agree": 9, "disagree": 0}, "on_each_pair's_order": {"agree": 32, "disagree": 0, "too_close_to_tell": 4}, "mean_difference": 0.0933, "mean_absolute_difference_as_percent_of_the_mean_size": 6.9, "mean_absolute_difference_in_changes_between_members_as_percent_of_their_mean_size": 24.1}, "rev-vdW-DF2 against r²SCAN+rVV10": {"on_each_member's_sign": {"agree": 9, "disagree": 0}, "on_each_pair's_order": {"agree": 33, "disagree": 0, "too_close_to_tell": 3}, "mean_difference": 0.00778, "mean_absolute_difference_as_percent_of_the_mean_size": 1.9, "mean_absolute_difference_in_changes_between_members_as_percent_of_their_mean_size": 17.3}, "CCSD(T) on a cluster against r²SCAN+rVV10": {"on_each_member's_sign": {"agree": 9, "disagree": 0}, "on_each_pair's_order": {"agree": 33, "disagree": 0, "too_close_to_tell": 3}, "mean_difference": 0.327, "mean_absolute_difference_as_percent_of_the_mean_size": 24.2, "mean_absolute_difference_in_changes_between_members_as_percent_of_their_mean_size": 15.8}, "RPBE against r²SCAN+rVV10": {"on_each_member's_sign": {"agree": 9, "disagree": 0}, "on_each_pair's_order": {"agree": 25, "disagree": 8, "too_close_to_tell": 3}, "mean_difference": 0.177, "mean_absolute_difference_as_percent_of_the_mean_size": 13.6, "mean_absolute_difference_in_changes_between_members_as_percent_of_their_mean_size": 83.2}, "ωB97M-V on a cluster against r²SCAN+rVV10": {"on_each_member's_sign": {"agree": 9, "disagree": 0}, "on_each_pair's_order": {"agree": 34, "disagree": 0, "too_close_to_tell": 2}, "mean_difference": 0.264, "mean_absolute_difference_as_percent_of_the_mean_size": 19.6, "mean_absolute_difference_in_changes_between_members_as_percent_of_their_mean_size": 12.5}}}, {"quantity": "the largest rise on the whole way from the reactants to the products, any desorption included, in eV", "methods_and_checks": ["Plane-wave PAW DFT on slabs in VASP 6.6.1, with no zero-point terms. A learned potential proposed the structures, r²SCAN+rVV10 converged them, and any other method is a single point on those. This sort of step missed our check against measurements. Against 4 measured apparent activation energies, of silanes with silica's OH and of water with Al–CH₃, with zero-point terms added, r²SCAN+rVV10 was off by 0.27 eV on average (31% of their mean size), and too low in 2. On the same structures the error was 0.26 eV (30%) in HSE06-D3(BJ), 0.28 eV (33%) in rev-vdW-DF2, 0.48 eV (56%) in RPBE. Of 5 differences over 0.3 eV between those cases, r²SCAN+rVV10 had the right sign in 3, and was off by 0.45 eV (55%) on average. One reference was measured in supercritical CO₂, and one is our slope through two measured rates. No barrier of a metal precursor, or on a nitride, was checked. As a rough test of energies, one molecule's ligand exchanges in r²SCAN+rVV10 released this share of a whole cycle's measured heat, which includes the film's condensation: 72% for Al₂O₃. These checks, and any counts of repeated searches, are from calculations in our DFT code, another code. On our DFT code's structures for 81 cases, VASP's barriers and energies differed from that code's by a mean 0.016 eV in r²SCAN+rVV10 (1.4% of their mean size), by 0.009 eV or less in HSE06-D3(BJ) and RPBE (under 1%), and by 0.031 eV in rev-vdW-DF2 (3%). In the 38 quickest of 64 cases that were repeated whole, r²SCAN+rVV10's values differed by a median 0.013 eV (1%). But three of those searches ended with another path or site, and had values up to fourfold, or 1.5 eV, apart. RPBE has no dispersion term, so can put a state that dispersion binds, as it does a large adsorbed molecule, far too high. The methods' agreement is therefore also counted without it. A value “on a cluster” is a hybrid's on the slab, corrected to the named method on a cluster that is cut from it, and so isn't independent of that hybrid's."], "members": [{"member": "AcOH", "r²SCAN+rVV10": 1.02, "CCSD(T) on a cluster": 1.36, "HSE06-D3(BJ)": 1.17, "rev-vdW-DF2": 1.06, "RPBE": 1.36, "ωB97M-V on a cluster": 1.29}, {"member": "HCOOH", "r²SCAN+rVV10": 1.17, "CCSD(T) on a cluster": 1.54, "HSE06-D3(BJ)": 1.33, "rev-vdW-DF2": 1.23, "RPBE": 1.46, "ωB97M-V on a cluster": 1.47}, {"member": "H₂Se", "r²SCAN+rVV10": 1.61, "CCSD(T) on a cluster": 1.95, "HSE06-D3(BJ)": 1.66, "rev-vdW-DF2": 1.58, "RPBE": 1.67, "ωB97M-V on a cluster": 1.9}, {"member": "MeNH₂", "note": "Its own record lists a doubt.", "r²SCAN+rVV10": 1.25, "CCSD(T) on a cluster": 1.55, "HSE06-D3(BJ)": 1.3, "rev-vdW-DF2": 1.26, "RPBE": 1.3, "ωB97M-V on a cluster": 1.5}, {"member": "MeOH", "note": "Its own record lists a doubt.", "r²SCAN+rVV10": 1.36, "CCSD(T) on a cluster": 1.69, "HSE06-D3(BJ)": 1.45, "rev-vdW-DF2": 1.38, "RPBE": 1.51, "ωB97M-V on a cluster": 1.62}, {"member": "Me₂NNH₂", "r²SCAN+rVV10": 1.42, "CCSD(T) on a cluster": 1.71, "HSE06-D3(BJ)": 1.49, "rev-vdW-DF2": 1.41, "RPBE": 1.39, "ωB97M-V on a cluster": 1.66}, {"member": "glycol", "note": "Its own record lists a doubt.", "r²SCAN+rVV10": 1.47, "CCSD(T) on a cluster": 1.75, "HSE06-D3(BJ)": 1.51, "rev-vdW-DF2": 1.43, "RPBE": 1.5, "ωB97M-V on a cluster": 1.7}, {"member": "iPrOH", "note": "Its own record lists a doubt.", "r²SCAN+rVV10": 1.31, "CCSD(T) on a cluster": 1.66, "HSE06-D3(BJ)": 1.43, "rev-vdW-DF2": 1.33, "RPBE": 1.68, "ωB97M-V on a cluster": 1.59}, {"member": "tBuOH", "note": "Its own record lists a doubt.", "r²SCAN+rVV10": 1.53, "CCSD(T) on a cluster": 1.87, "HSE06-D3(BJ)": 1.64, "rev-vdW-DF2": 1.53, "RPBE": 1.86, "ωB97M-V on a cluster": 1.79}], "agreement": {"margin": 0.03, "all methods but CCSD(T) on a cluster and RPBE and ωB97M-V on a cluster": {"on_each_member's_sign": {"agree": 9, "disagree": 0}, "on_each_pair's_order": {"agree": 31, "disagree": 0, "too_close_to_tell": 5}}, "all methods": {"on_each_member's_sign": {"agree": 9, "disagree": 0}, "on_each_pair's_order": {"agree": 24, "disagree": 8, "too_close_to_tell": 4}}, "HSE06-D3(BJ) against r²SCAN+rVV10": {"on_each_member's_sign": {"agree": 9, "disagree": 0}, "on_each_pair's_order": {"agree": 32, "disagree": 0, "too_close_to_tell": 4}, "mean_difference": 0.0933, "mean_absolute_difference_as_percent_of_the_mean_size": 6.9, "mean_absolute_difference_in_changes_between_members_as_percent_of_their_mean_size": 24.1}, "rev-vdW-DF2 against r²SCAN+rVV10": {"on_each_member's_sign": {"agree": 9, "disagree": 0}, "on_each_pair's_order": {"agree": 33, "disagree": 0, "too_close_to_tell": 3}, "mean_difference": 0.00778, "mean_absolute_difference_as_percent_of_the_mean_size": 1.9, "mean_absolute_difference_in_changes_between_members_as_percent_of_their_mean_size": 17.3}, "CCSD(T) on a cluster against r²SCAN+rVV10": {"on_each_member's_sign": {"agree": 9, "disagree": 0}, "on_each_pair's_order": {"agree": 33, "disagree": 0, "too_close_to_tell": 3}, "mean_difference": 0.327, "mean_absolute_difference_as_percent_of_the_mean_size": 24.2, "mean_absolute_difference_in_changes_between_members_as_percent_of_their_mean_size": 15.8}, "RPBE against r²SCAN+rVV10": {"on_each_member's_sign": {"agree": 9, "disagree": 0}, "on_each_pair's_order": {"agree": 25, "disagree": 8, "too_close_to_tell": 3}, "mean_difference": 0.177, "mean_absolute_difference_as_percent_of_the_mean_size": 13.6, "mean_absolute_difference_in_changes_between_members_as_percent_of_their_mean_size": 83.2}, "ωB97M-V on a cluster against r²SCAN+rVV10": {"on_each_member's_sign": {"agree": 9, "disagree": 0}, "on_each_pair's_order": {"agree": 34, "disagree": 0, "too_close_to_tell": 2}, "mean_difference": 0.264, "mean_absolute_difference_as_percent_of_the_mean_size": 19.6, "mean_absolute_difference_in_changes_between_members_as_percent_of_their_mean_size": 12.5}}}, {"quantity": "the saddle's energy from the gas, in eV", "methods_and_checks": ["Plane-wave PAW DFT on slabs in VASP 6.6.1, with no zero-point terms. A learned potential proposed the structures, r²SCAN+rVV10 converged them, and any other method is a single point on those. This sort of step missed our check against measurements. Against 4 measured apparent activation energies, of silanes with silica's OH and of water with Al–CH₃, with zero-point terms added, r²SCAN+rVV10 was off by 0.27 eV on average (31% of their mean size), and too low in 2. On the same structures the error was 0.26 eV (30%) in HSE06-D3(BJ), 0.28 eV (33%) in rev-vdW-DF2, 0.48 eV (56%) in RPBE. Of 5 differences over 0.3 eV between those cases, r²SCAN+rVV10 had the right sign in 3, and was off by 0.45 eV (55%) on average. One reference was measured in supercritical CO₂, and one is our slope through two measured rates. No barrier of a metal precursor, or on a nitride, was checked. As a rough test of energies, one molecule's ligand exchanges in r²SCAN+rVV10 released this share of a whole cycle's measured heat, which includes the film's condensation: 72% for Al₂O₃. These checks, and any counts of repeated searches, are from calculations in our DFT code, another code. On our DFT code's structures for 81 cases, VASP's barriers and energies differed from that code's by a mean 0.016 eV in r²SCAN+rVV10 (1.4% of their mean size), by 0.009 eV or less in HSE06-D3(BJ) and RPBE (under 1%), and by 0.031 eV in rev-vdW-DF2 (3%). In the 38 quickest of 64 cases that were repeated whole, r²SCAN+rVV10's values differed by a median 0.013 eV (1%). But three of those searches ended with another path or site, and had values up to fourfold, or 1.5 eV, apart. RPBE has no dispersion term, so can put a state that dispersion binds, as it does a large adsorbed molecule, far too high. The methods' agreement is therefore also counted without it. A value “on a cluster” is a hybrid's on the slab, corrected to the named method on a cluster that is cut from it, and so isn't independent of that hybrid's."], "members": [{"member": "AcOH", "r²SCAN+rVV10": 0.15, "CCSD(T) on a cluster": 0.51, "HSE06-D3(BJ)": 0.32, "rev-vdW-DF2": 0.24, "RPBE": 1.1, "ωB97M-V on a cluster": 0.44}, {"member": "HCOOH", "r²SCAN+rVV10": 0.4, "CCSD(T) on a cluster": 0.78, "HSE06-D3(BJ)": 0.58, "rev-vdW-DF2": 0.5, "RPBE": 1.13, "ωB97M-V on a cluster": 0.72}, {"member": "H₂Se", "r²SCAN+rVV10": 1.21, "CCSD(T) on a cluster": 1.49, "HSE06-D3(BJ)": 1.18, "rev-vdW-DF2": 1.2, "RPBE": 1.64, "ωB97M-V on a cluster": 1.44}, {"member": "MeNH₂", "note": "Its own record lists a doubt.", "r²SCAN+rVV10": 0.35, "CCSD(T) on a cluster": 0.67, "HSE06-D3(BJ)": 0.43, "rev-vdW-DF2": 0.37, "RPBE": 0.95, "ωB97M-V on a cluster": 0.63}, {"member": "MeOH", "note": "Its own record lists a doubt.", "r²SCAN+rVV10": 0.55, "CCSD(T) on a cluster": 0.94, "HSE06-D3(BJ)": 0.7, "rev-vdW-DF2": 0.61, "RPBE": 1.25, "ωB97M-V on a cluster": 0.87}, {"member": "Me₂NNH₂", "r²SCAN+rVV10": 0.46, "CCSD(T) on a cluster": 0.77, "HSE06-D3(BJ)": 0.55, "rev-vdW-DF2": 0.5, "RPBE": 1.21, "ωB97M-V on a cluster": 0.73}, {"member": "glycol", "note": "Its own record lists a doubt.", "r²SCAN+rVV10": 0.38, "CCSD(T) on a cluster": 0.76, "HSE06-D3(BJ)": 0.53, "rev-vdW-DF2": 0.45, "RPBE": 1.27, "ωB97M-V on a cluster": 0.72}, {"member": "iPrOH", "note": "Its own record lists a doubt.", "r²SCAN+rVV10": 0.39, "CCSD(T) on a cluster": 0.78, "HSE06-D3(BJ)": 0.54, "rev-vdW-DF2": 0.47, "RPBE": 1.33, "ωB97M-V on a cluster": 0.71}, {"member": "tBuOH", "note": "Its own record lists a doubt.", "r²SCAN+rVV10": 0.55, "CCSD(T) on a cluster": 0.92, "HSE06-D3(BJ)": 0.68, "rev-vdW-DF2": 0.61, "RPBE": 1.52, "ωB97M-V on a cluster": 0.84}], "agreement": {"margin": 0.03, "all methods but CCSD(T) on a cluster and RPBE and ωB97M-V on a cluster": {"on_each_member's_sign": {"agree": 9, "disagree": 0}, "on_each_pair's_order": {"agree": 28, "disagree": 0, "too_close_to_tell": 8}}, "all methods": {"on_each_member's_sign": {"agree": 9, "disagree": 0}, "on_each_pair's_order": {"agree": 24, "disagree": 6, "too_close_to_tell": 6}}, "HSE06-D3(BJ) against r²SCAN+rVV10": {"on_each_member's_sign": {"agree": 9, "disagree": 0}, "on_each_pair's_order": {"agree": 28, "disagree": 0, "too_close_to_tell": 8}, "mean_difference": 0.119, "mean_absolute_difference_as_percent_of_the_mean_size": 25.5, "mean_absolute_difference_in_changes_between_members_as_percent_of_their_mean_size": 23.8}, "rev-vdW-DF2 against r²SCAN+rVV10": {"on_each_member's_sign": {"agree": 9, "disagree": 0}, "on_each_pair's_order": {"agree": 29, "disagree": 0, "too_close_to_tell": 7}, "mean_difference": 0.0567, "mean_absolute_difference_as_percent_of_the_mean_size": 11.9, "mean_absolute_difference_in_changes_between_members_as_percent_of_their_mean_size": 14.1}, "CCSD(T) on a cluster against r²SCAN+rVV10": {"on_each_member's_sign": {"agree": 9, "disagree": 0}, "on_each_pair's_order": {"agree": 28, "disagree": 0, "too_close_to_tell": 8}, "mean_difference": 0.353, "mean_absolute_difference_as_percent_of_the_mean_size": 71.6, "mean_absolute_difference_in_changes_between_members_as_percent_of_their_mean_size": 15.6}, "RPBE against r²SCAN+rVV10": {"on_each_member's_sign": {"agree": 9, "disagree": 0}, "on_each_pair's_order": {"agree": 25, "disagree": 4, "too_close_to_tell": 7}, "mean_difference": 0.773, "mean_absolute_difference_as_percent_of_the_mean_size": 156.8, "mean_absolute_difference_in_changes_between_members_as_percent_of_their_mean_size": 73.3}, "ωB97M-V on a cluster against r²SCAN+rVV10": {"on_each_member's_sign": {"agree": 9, "disagree": 0}, "on_each_pair's_order": {"agree": 28, "disagree": 0, "too_close_to_tell": 8}, "mean_difference": 0.296, "mean_absolute_difference_as_percent_of_the_mean_size": 59.9, "mean_absolute_difference_in_changes_between_members_as_percent_of_their_mean_size": 13.3}}}, {"quantity": "the adsorption energy, in eV", "methods_and_checks": ["Plane-wave PAW DFT on slabs in VASP 6.6.1, with no zero-point terms. A learned potential proposed the structures, r²SCAN+rVV10 converged them, and any other method is a single point on those. This sort of step missed our check against measurements. Against 4 measured apparent activation energies, of silanes with silica's OH and of water with Al–CH₃, with zero-point terms added, r²SCAN+rVV10 was off by 0.27 eV on average (31% of their mean size), and too low in 2. On the same structures the error was 0.26 eV (30%) in HSE06-D3(BJ), 0.28 eV (33%) in rev-vdW-DF2, 0.48 eV (56%) in RPBE. Of 5 differences over 0.3 eV between those cases, r²SCAN+rVV10 had the right sign in 3, and was off by 0.45 eV (55%) on average. One reference was measured in supercritical CO₂, and one is our slope through two measured rates. No barrier of a metal precursor, or on a nitride, was checked. As a rough test of energies, one molecule's ligand exchanges in r²SCAN+rVV10 released this share of a whole cycle's measured heat, which includes the film's condensation: 72% for Al₂O₃. These checks, and any counts of repeated searches, are from calculations in our DFT code, another code. On our DFT code's structures for 81 cases, VASP's barriers and energies differed from that code's by a mean 0.016 eV in r²SCAN+rVV10 (1.4% of their mean size), by 0.009 eV or less in HSE06-D3(BJ) and RPBE (under 1%), and by 0.031 eV in rev-vdW-DF2 (3%). In the 38 quickest of 64 cases that were repeated whole, r²SCAN+rVV10's values differed by a median 0.013 eV (1%). But three of those searches ended with another path or site, and had values up to fourfold, or 1.5 eV, apart. RPBE has no dispersion term, so can put a state that dispersion binds, as it does a large adsorbed molecule, far too high. The methods' agreement is therefore also counted without it. A value “on a cluster” is a hybrid's on the slab, corrected to the named method on a cluster that is cut from it, and so isn't independent of that hybrid's."], "members": [{"member": "AcOH", "r²SCAN+rVV10": -0.87, "CCSD(T) on a cluster": -0.85, "HSE06-D3(BJ)": -0.85, "rev-vdW-DF2": -0.82, "RPBE": -0.26, "ωB97M-V on a cluster": -0.84}, {"member": "HCOOH", "r²SCAN+rVV10": -0.78, "CCSD(T) on a cluster": -0.76, "HSE06-D3(BJ)": -0.76, "rev-vdW-DF2": -0.73, "RPBE": -0.32, "ωB97M-V on a cluster": -0.76}, {"member": "H₂Se", "r²SCAN+rVV10": -0.39, "CCSD(T) on a cluster": -0.46, "HSE06-D3(BJ)": -0.47, "rev-vdW-DF2": -0.38, "RPBE": -0.03, "ωB97M-V on a cluster": -0.46}, {"member": "MeNH₂", "note": "Its own record lists a doubt.", "r²SCAN+rVV10": -0.91, "CCSD(T) on a cluster": -0.88, "HSE06-D3(BJ)": -0.87, "rev-vdW-DF2": -0.89, "RPBE": -0.35, "ωB97M-V on a cluster": -0.87}, {"member": "MeOH", "note": "Its own record lists a doubt.", "r²SCAN+rVV10": -0.81, "CCSD(T) on a cluster": -0.74, "HSE06-D3(BJ)": -0.75, "rev-vdW-DF2": -0.77, "RPBE": -0.26, "ωB97M-V on a cluster": -0.74}, {"member": "Me₂NNH₂", "r²SCAN+rVV10": -0.95, "CCSD(T) on a cluster": -0.95, "HSE06-D3(BJ)": -0.93, "rev-vdW-DF2": -0.91, "RPBE": -0.18, "ωB97M-V on a cluster": -0.93}, {"member": "glycol", "note": "Its own record lists a doubt.", "r²SCAN+rVV10": -1.09, "CCSD(T) on a cluster": -0.99, "HSE06-D3(BJ)": -0.98, "rev-vdW-DF2": -0.98, "RPBE": -0.23, "ωB97M-V on a cluster": -0.99}, {"member": "iPrOH", "note": "Its own record lists a doubt.", "r²SCAN+rVV10": -0.92, "CCSD(T) on a cluster": -0.88, "HSE06-D3(BJ)": -0.89, "rev-vdW-DF2": -0.86, "RPBE": -0.35, "ωB97M-V on a cluster": -0.88}, {"member": "tBuOH", "note": "Its own record lists a doubt.", "r²SCAN+rVV10": -0.98, "CCSD(T) on a cluster": -0.95, "HSE06-D3(BJ)": -0.96, "rev-vdW-DF2": -0.92, "RPBE": -0.34, "ωB97M-V on a cluster": -0.95}], "agreement": {"margin": 0.03, "all methods but CCSD(T) on a cluster and RPBE and ωB97M-V on a cluster": {"on_each_member's_sign": {"agree": 9, "disagree": 0}, "on_each_pair's_order": {"agree": 28, "disagree": 0, "too_close_to_tell": 8}}, "all methods": {"on_each_member's_sign": {"agree": 8, "disagree": 0, "too_close_to_tell": 1}, "on_each_pair's_order": {"agree": 13, "disagree": 11, "too_close_to_tell": 12}}, "HSE06-D3(BJ) against r²SCAN+rVV10": {"on_each_member's_sign": {"agree": 9, "disagree": 0}, "on_each_pair's_order": {"agree": 30, "disagree": 0, "too_close_to_tell": 6}, "mean_difference": 0.0267, "mean_absolute_difference_as_percent_of_the_mean_size": 5.2, "mean_absolute_difference_in_changes_between_members_as_percent_of_their_mean_size": 24.9}, "rev-vdW-DF2 against r²SCAN+rVV10": {"on_each_member's_sign": {"agree": 9, "disagree": 0}, "on_each_pair's_order": {"agree": 30, "disagree": 0, "too_close_to_tell": 6}, "mean_difference": 0.0489, "mean_absolute_difference_as_percent_of_the_mean_size": 5.7, "mean_absolute_difference_in_changes_between_members_as_percent_of_their_mean_size": 15.3}, "CCSD(T) on a cluster against r²SCAN+rVV10": {"on_each_member's_sign": {"agree": 9, "disagree": 0}, "on_each_pair's_order": {"agree": 30, "disagree": 0, "too_close_to_tell": 6}, "mean_difference": 0.0267, "mean_absolute_difference_as_percent_of_the_mean_size": 4.9, "mean_absolute_difference_in_changes_between_members_as_percent_of_their_mean_size": 25.2}, "RPBE against r²SCAN+rVV10": {"on_each_member's_sign": {"agree": 8, "disagree": 0, "too_close_to_tell": 1}, "on_each_pair's_order": {"agree": 15, "disagree": 9, "too_close_to_tell": 12}, "mean_difference": 0.598, "mean_absolute_difference_as_percent_of_the_mean_size": 69.9, "mean_absolute_difference_in_changes_between_members_as_percent_of_their_mean_size": 84.7}, "ωB97M-V on a cluster against r²SCAN+rVV10": {"on_each_member's_sign": {"agree": 9, "disagree": 0}, "on_each_pair's_order": {"agree": 31, "disagree": 0, "too_close_to_tell": 5}, "mean_difference": 0.0311, "mean_absolute_difference_as_percent_of_the_mean_size": 5.5, "mean_absolute_difference_in_changes_between_members_as_percent_of_their_mean_size": 23.6}}}, {"quantity": "the reaction energy, in eV", "methods_and_checks": ["Plane-wave PAW DFT on slabs in VASP 6.6.1, with no zero-point terms. A learned potential proposed the structures, r²SCAN+rVV10 converged them, and any other method is a single point on those. This sort of step missed our check against measurements. Against 4 measured apparent activation energies, of silanes with silica's OH and of water with Al–CH₃, with zero-point terms added, r²SCAN+rVV10 was off by 0.27 eV on average (31% of their mean size), and too low in 2. On the same structures the error was 0.26 eV (30%) in HSE06-D3(BJ), 0.28 eV (33%) in rev-vdW-DF2, 0.48 eV (56%) in RPBE. Of 5 differences over 0.3 eV between those cases, r²SCAN+rVV10 had the right sign in 3, and was off by 0.45 eV (55%) on average. One reference was measured in supercritical CO₂, and one is our slope through two measured rates. No barrier of a metal precursor, or on a nitride, was checked. As a rough test of energies, one molecule's ligand exchanges in r²SCAN+rVV10 released this share of a whole cycle's measured heat, which includes the film's condensation: 72% for Al₂O₃. These checks, and any counts of repeated searches, are from calculations in our DFT code, another code. On our DFT code's structures for 81 cases, VASP's barriers and energies differed from that code's by a mean 0.016 eV in r²SCAN+rVV10 (1.4% of their mean size), by 0.009 eV or less in HSE06-D3(BJ) and RPBE (under 1%), and by 0.031 eV in rev-vdW-DF2 (3%). In the 38 quickest of 64 cases that were repeated whole, r²SCAN+rVV10's values differed by a median 0.013 eV (1%). But three of those searches ended with another path or site, and had values up to fourfold, or 1.5 eV, apart. RPBE has no dispersion term, so can put a state that dispersion binds, as it does a large adsorbed molecule, far too high. The methods' agreement is therefore also counted without it. A value “on a cluster” is a hybrid's on the slab, corrected to the named method on a cluster that is cut from it, and so isn't independent of that hybrid's."], "members": [{"member": "AcOH", "r²SCAN+rVV10": -1.41, "HSE06-D3(BJ)": -1.29, "rev-vdW-DF2": -1.33, "RPBE": -0.76}, {"member": "HCOOH", "r²SCAN+rVV10": -1.28, "HSE06-D3(BJ)": -1.14, "rev-vdW-DF2": -1.2, "RPBE": -0.76}, {"member": "H₂Se", "r²SCAN+rVV10": -0.82, "HSE06-D3(BJ)": -0.83, "rev-vdW-DF2": -0.82, "RPBE": -0.58}, {"member": "MeNH₂", "note": "Its own record lists a doubt.", "r²SCAN+rVV10": -0.98, "HSE06-D3(BJ)": -0.88, "rev-vdW-DF2": -0.97, "RPBE": -0.57}, {"member": "MeOH", "note": "Its own record lists a doubt.", "r²SCAN+rVV10": -1.33, "CCSD(T) on a cluster": -1.27, "HSE06-D3(BJ)": -1.17, "rev-vdW-DF2": -1.27, "RPBE": -0.83, "ωB97M-V on a cluster": -1.25}, {"member": "Me₂NNH₂", "r²SCAN+rVV10": -1.21, "HSE06-D3(BJ)": -1.11, "rev-vdW-DF2": -1.18, "RPBE": -0.55}, {"member": "glycol", "note": "Its own record lists a doubt. In RPBE another of its products lies lower.", "r²SCAN+rVV10": -1.68, "HSE06-D3(BJ)": -1.5, "rev-vdW-DF2": -1.57, "RPBE": -0.85}, {"member": "iPrOH", "note": "Its own record lists a doubt.", "r²SCAN+rVV10": -1.46, "CCSD(T) on a cluster": -1.41, "HSE06-D3(BJ)": -1.31, "rev-vdW-DF2": -1.39, "RPBE": -0.77, "ωB97M-V on a cluster": -1.39}, {"member": "tBuOH", "note": "Its own record lists a doubt.", "r²SCAN+rVV10": -1.41, "CCSD(T) on a cluster": -1.36, "HSE06-D3(BJ)": -1.26, "rev-vdW-DF2": -1.33, "RPBE": -0.61, "ωB97M-V on a cluster": -1.34}], "agreement": {"margin": 0.03, "all methods but RPBE and CCSD(T) on a cluster and ωB97M-V on a cluster": {"on_each_member's_sign": {"agree": 9, "disagree": 0}, "on_each_pair's_order": {"agree": 32, "disagree": 0, "too_close_to_tell": 4}}, "all methods": {"on_each_member's_sign": {"agree": 9, "disagree": 0}, "on_each_pair's_order": {"agree": 21, "disagree": 4, "too_close_to_tell": 11}}, "HSE06-D3(BJ) against r²SCAN+rVV10": {"on_each_member's_sign": {"agree": 9, "disagree": 0}, "on_each_pair's_order": {"agree": 32, "disagree": 0, "too_close_to_tell": 4}, "mean_difference": 0.121, "mean_absolute_difference_as_percent_of_the_mean_size": 9.6, "mean_absolute_difference_in_changes_between_members_as_percent_of_their_mean_size": 19.8}, "rev-vdW-DF2 against r²SCAN+rVV10": {"on_each_member's_sign": {"agree": 9, "disagree": 0}, "on_each_pair's_order": {"agree": 34, "disagree": 0, "too_close_to_tell": 2}, "mean_difference": 0.0578, "mean_absolute_difference_as_percent_of_the_mean_size": 4.5, "mean_absolute_difference_in_changes_between_members_as_percent_of_their_mean_size": 14.2}, "RPBE against r²SCAN+rVV10": {"on_each_member's_sign": {"agree": 9, "disagree": 0}, "on_each_pair's_order": {"agree": 23, "disagree": 4, "too_close_to_tell": 9}, "mean_difference": 0.589, "mean_absolute_difference_as_percent_of_the_mean_size": 45.8, "mean_absolute_difference_in_changes_between_members_as_percent_of_their_mean_size": 74.9}, "CCSD(T) on a cluster against r²SCAN+rVV10": {"on_each_member's_sign": {"agree": 3, "disagree": 0}, "on_each_pair's_order": {"agree": 3, "disagree": 0}, "mean_difference": 0.0533, "mean_absolute_difference_as_percent_of_the_mean_size": 3.8, "mean_absolute_difference_in_changes_between_members_as_percent_of_their_mean_size": 7.7}, "ωB97M-V on a cluster against r²SCAN+rVV10": {"on_each_member's_sign": {"agree": 3, "disagree": 0}, "on_each_pair's_order": {"agree": 3, "disagree": 0}, "mean_difference": 0.0733, "mean_absolute_difference_as_percent_of_the_mean_size": 5.2, "mean_absolute_difference_in_changes_between_members_as_percent_of_their_mean_size": 7.7}}}]}